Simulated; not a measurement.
{"formula": "AlP", "space_group": "F-43m", "property": "the optical frequencies, with the atoms that move in each", "method": {"name": "lattice dynamics at Γ, starting from the crystal as relaxed in r²SCAN-L", "program": "VASP 6.6.1", "run_in": "r²SCAN-L", "as_run": ["VASP calculated the vibrations at Γ from displacements in r²SCAN-L, for the relaxed crystal."], "in_general": "The harmonic frequencies at the zone centre of the primitive cell are calculated in the ground state's own method and magnetic order, for a metal or an insulator. They leave out the longitudinal shift, anharmonicity and the rest of the zone, so they can't show that a crystal is stable. Against 15 or more crystals' measurements, r²SCAN's and HSE06's highest frequency was typically 2 or 3% off, more if soft. Our DFT code gives the force constants, or VASP the forces on displaced atoms, from which our own scripts take them. The scripts impose the crystal's symmetry and the acoustic sum rule, and find the modes."}, "notes": ["VASP calculated the vibrations at Γ from displacements in r²SCAN-L, for the relaxed crystal."], "structure": {"cell": {"a": 5.463}, "sites": [["Al", "4a", 0, 0, 0], ["P", "4c", 0.25, 0.25, 0.25]], "relaxed_in": "r²SCAN-L", "starting_structure": "a measured one from the Crystallography Open Database"}, "values": {"lowest_optical_vibration_at_Γ_in_cm⁻¹": 437, "highest_vibration_at_Γ_without_the_longitudinal_shift_in_cm⁻¹": 437}, "notes_on_the_results": {"notes": ["Optical vibrations at Γ in cm⁻¹: 437 (×3). Its kinetic energy is 53% Al and 47% P. In a polar crystal these are the transverse frequencies.", "Each element's frequency in cm⁻¹, if one of its atoms moved in every primitive cell, all in step, with the other atoms held, as a root mean square over sites and directions: Al 320 and P 298. That leaves out the forces between an atom and its own copies, the nearest 3.9 Å away, so an atom that moved alone could be far faster. The root mean square of all the frequencies at Γ, with the three acoustic ones as zero, is 309 cm⁻¹."]}, "run_times": {"this_calculation": ["VASP, r²SCAN-L forces in one displaced cell for Γ phonons, 4 runs (2 atoms, 6×6×6 k-mesh): 27 to 57 s each on 16 vCPUs, summing to 2.8 min."]}}